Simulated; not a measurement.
{"formula": "C13H13F3N2O2", "space_group": "P-1", "property": "band gap", "method": {"name": "HSE06, without phonons or spin–orbit coupling, but for the values that name the coupling", "program": "dft", "known_error": "In our tests on crystals of molecules or rare-gas atoms, HSE06's gap was 2 to 4.6 eV narrower than our G₀W₀'s and 3.8 narrower than one measured band gap, though 0.3 above one edge of absorption."}, "notes": ["HSE06's band edges were sought on its k-mesh, at points where the ground state's bands lie at or near their edges, and where its own levels pointed to a narrower gap. So a place that symmetry doesn't fix is usually taken from those bands, and is only rough.", "Coordinates of k are in the reciprocal axes of the conventional cell."], "caution": "The crystal's structure or ground state is in some doubt; see the notes after the results.", "values": {"band_gap_eV": 4.09, "gap_type": "indirect, but nearly direct", "valence_top_at": "zone-boundary point k = (0, 0.5, −0.5)", "conduction_bottom_at": "zone-boundary point k = (0.5, 0, 0.5)", "least_direct_gap_eV": 4.12, "least_direct_gap_at": "near k = (0.2, −0.39, 0.41)", "band_gap_with_spin_orbit_eV": 4.09}, "structure": {"cell": {"a": 7.206, "b": 7.877, "c": 10.763, "alpha": 93.95, "beta": 85.55, "gamma": 93.99}, "sites": [["C", "2i", -0.0054, 0.1997, 0.3229], ["C", "2i", 0.0571, 0.7245, 0.5481], ["C", "2i", 0.1155, 0.2966, 0.1281], ["C", "2i", 0.1679, 0.699, 0.223], ["C", "2i", 0.1978, 0.4378, 0.06], ["C", "2i", 0.2166, 0.6099, 0.1007], ["C", "2i", 0.2694, 0.4237, 0.9321], ["C", "2i", 0.2959, 0.288, 0.8439], ["C", "2i", 0.3258, 0.5911, 0.8981], ["C", "2i", 0.3773, 0.3229, 0.7263], ["C", "2i", 0.4063, 0.6267, 0.7805], ["C", "2i", 0.4022, 0.1766, 0.6322], ["C", "2i", 0.4314, 0.4897, 0.6944], ["H", "2i", 0.017, 0.7067, 0.2385], ["H", "2i", 0.0641, 0.34, 0.4934], ["H", "2i", 0.097, 0.1035, 0.323], ["H", "2i", 0.1262, 0.8594, 0.7224], ["H", "2i", 0.1128, 0.8251, 0.4884], ["H", "2i", 0.1633, 0.6329, 0.5509], ["H", "2i", 0.2334, 0.8278, 0.2262], ["H", "2i", 0.2116, 0.6287, 0.2979], ["H", "2i", 0.2121, 0.9354, 0.0015], ["H", "2i", 0.252, 0.1589, 0.8666], ["H", "2i", 0.4273, 0.9048, 0.94], ["H", "2i", 0.4498, 0.7552, 0.7557], ["H", "2i", 0.5032, 0.4879, 0.3974], ["O", "2i", 0.0756, 0.3374, 0.2503], ["O", "2i", 0.0833, 0.1524, 0.0809], ["N", "2i", 0.2905, 0.699, 1.002], ["N", "2i", 0.3309, 0.875, 1.0104], ["F", "2i", 0.2386, 0.1131, 0.5877], ["F", "2i", 0.5257, 0.9569, 0.3194], ["F", "2i", 0.5154, 0.2176, 0.5319]], "relaxed_in": "r²SCAN+rVV10", "starting_structure": "a measured one from the Crystallography Open Database"}, "ground_state": {"method": "r²SCAN+rVV10", "program": "dft", "energy_above_hull_meV_per_atom": 278, "band_gap_eV": 3.36, "magnetic_order": "none"}, "notes_on_the_results": {"notes": ["Spin–orbit coupling doesn't change the gap in r²SCAN on this structure, and so is taken not to change HSE06's.", "The remaining notes are on the crystal's structure and ground state.", "The crystal's relaxation moved far from the starting structure.", "Its volume ends 6% smaller and its cell's a ends 9% shorter than in the measured structure from which it began. The calculation leaves out thermal and zero-point expansion."]}, "run_times": {"this_property": ["HSE06 single point with band energies (66 atoms, 12 k-points, bands at 8 k-points): 35 s on 32 vCPUs (Intel Xeon).", "r²SCAN single point, 2 runs (66 atoms): 9 s (18 k-points) and 28 s (72 k-points) on 16 vCPUs (Intel Xeon).", "r²SCAN single point with band energies, 2 runs (66 atoms, 18 k-points): 28 s (bands at 39 k-points) and 68 s (bands at 96 k-points) on 16 vCPUs (Intel Xeon).", "r²SCAN+SOC single point with band energies (66 atoms, 18 k-points, with a search for the band edges over many further k-points): 49 s on 16 vCPUs (Intel Xeon).", "Together these used 67 vCPU-minutes.", "Of these, the runs added for a study of the band edges with spin–orbit coupling (methods run: r²SCAN, r²SCAN+SOC) used 49 vCPU-minutes.", "A calculation may also rest on runs that weren't added for it."]}}